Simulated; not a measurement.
{"formula": "Cr3RhN", "space_group": "Pm-3m", "property": "relaxed structure and formation energy", "method": {"name": "r²SCAN", "program": "dft", "known_error": "On magnetic metals in our tests, it missed measured formation enthalpies by 0.08 eV per atom and volumes by 2% on average."}, "notes": ["A learned potential took the relaxation's first steps, and DFT finished it. No distortion of lower symmetry was looked for, except any that an order of spins or orbitals brings, so the crystal may be unstable against one.", "The hull is built from a list of measured and predicted phases of these elements, in the same method. Most of those were relaxed by a learned potential and then loosely by DFT, which in a few left the potential's cell as it was.", "In our tests the cohesive energies of 22 transition metals missed by 0.4 eV per atom on average, and a compound carries its elements' errors in proportion.", "The states at the Fermi level are averaged over about 0.1 eV.", "Our list of phases has no other structure of this formula, so none was compared.", "A non-collinear magnetic order, of which none was calculated, may be lower.", "r²SCAN can give a metal moments that are too large, or that the real one lacks, and can choose the wrong order.", "r²SCAN puts the magnetic metals Cr, Fe and Co too low in energy beside many of their compounds, so this crystal's energy above the hull may be too high."], "caution": "Some of these results are doubtful; see the notes after them.", "structure": {"cell": {"a": 3.927}, "sites": [["Cr", "3c", 0, 0.5, 0.5], ["Rh", "1a", 0, 0, 0], ["N", "1b", 0.5, 0.5, 0.5]], "relaxed_in": "r²SCAN", "before_relaxation": {"source": "a calculated one from the Materials Project", "space_group": "Pm-3m", "cell": {"a": 3.819}, "sites": [["Cr", "3c", 0, 0.5, 0.5], ["Rh", "1a", 0, 0, 0], ["N", "1b", 0.5, 0.5, 0.5]]}}, "values": {"formation_energy_eV_per_atom": -0.336, "energy_above_hull_meV_per_atom": 69, "cohesive_energy_eV_per_atom": 4.47, "band_gap_eV": 0.0, "states_at_fermi_level_per_eV_per_atom": 0.74, "unenhanced_sommerfeld_coefficient_mJ_per_K2_per_mol_of_atoms": 1.73, "density_g_per_cm3": 7.48, "volume_Å3_per_atom": 12.11, "magnetic_order": "antiferromagnetic", "kind_of_order_is_decided_in_this_method": true, "net_moment_μB_per_formula_unit": 0.0, "dimensions_of_bonding": 3, "is_polar": false, "nearest_neighbours_Å": {"Cr–N": 1.96, "Cr–Rh": 2.78}, "neighbours": {"Cr": "2 N at 1.96 Å (180° apart), 8 Cr at 2.78 Å and 4 Rh at 2.78 Å", "Rh": "12 Cr at 2.78 Å [cuboctahedron]", "N": "6 Cr at 1.96 Å [NCr₆ octahedron]"}, "shortest_distances_of_other_pairs_Å": {"Rh–Rh": 3.93}, "lowest_mixture_of_other_formulas": [{"formula": "CrN", "space_group": "Fm-3m", "share_of_atoms": 0.4, "formation_energy_eV_per_atom": -0.862, "structure_is_from": "the Materials Project"}, {"formula": "CrRh", "space_group": "P4/mmm", "share_of_atoms": 0.4, "formation_energy_eV_per_atom": -0.15, "structure_is_by_analogy": true}, {"formula": "Cr", "share_of_atoms": 0.2}], "energy_above_that_mixture_meV_per_atom": 69}, "notes_on_the_results": {"notes": ["The formation energy is relative to antiferromagnetic bcc Cr, fcc Rh and N₂ molecules.", "The relaxed crystal is itself among the listed phases, one from the Materials Project, and the Materials Project or the COD lists a sample in its space group.", "In its magnetic order, a distortion strains the crystal by up to 2.6%, which is averaged out in the structure that is given."]}, "run_times": {"relaxation_and_ground_state": ["r²SCAN single point, 26 runs: from 3 s (5 atoms, 686 k-points, light settings) to 36 s (10 atoms, 7×7×7 k-mesh, spin-polarised, light settings) on 4 vCPUs (AMD EPYC), summing to 7.6 min.", "r²SCAN single point, 2 runs (10 atoms, spin-polarised): 20 s (7×7×7 k-mesh, light settings) and 27 s (9×9×9 k-mesh) on 16 vCPUs (AMD EPYC).", "r²SCAN relaxation, with its SCF unconverged (5 atoms, 686 k-points, spin-polarised): 38 s on 4 vCPUs (AMD EPYC).", "r²SCAN relaxation, 2 runs (spin-polarised): 43 s (10 atoms, 7×7×7 k-mesh, 7 steps) and 70 s (5 atoms, 686 k-points, 8 steps) on 16 vCPUs (AMD EPYC).", "r²SCAN relaxation, 2 runs (5 atoms, 686 k-points, spin-polarised): 49 s (7 steps) and 62 s (6 steps) on 4 vCPUs (AMD EPYC).", "r²SCAN single point with band energies (10 atoms, 9×9×9 k-mesh, bands at 189 k-points, spin-polarised): 22 s on 16 vCPUs (AMD EPYC).", "Together these used 89 vCPU-minutes."]}}